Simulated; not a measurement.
{"material": "amorphous Sb₅₃Te₂₆Se₂₁", "nominal_atomic_percent": {"Sb": 53.0, "Se": 21.0, "Te": 26.0}, "how_its_cells_were_made": "A learned potential (a NEP) cooled 6 melts of about 100 atoms (starting temperature 1200 K) at 0.7 to 6.3 K/ps, under 0.3 GPa, and another, PET-MAD, annealed them. VASP, in r²SCAN+rVV10 without spin, then relaxed each glass's atoms and volume at 0 K. The melts were cooled under a load, which was chosen to bring six trial glasses near their measured densities. So fast a quench leaves more disorder than a real glass has, and the composition may really crystallise or unmix.", "cell": "Number 1 of 6. One cell's values scatter about the glass's.", "atoms_in_the_cell": {"Sb": 52, "Se": 21, "Te": 26}, "structure": {"method": "A learned potential's quench, last relaxed in r²SCAN+rVV10 by our DFT code.", "cubic_cell_side_angstrom": 14.878, "positions_angstrom": {"Sb": [[3.69, 4.47, 12.39], [2.44, 0.31, 11.0], [0.51, 9.87, 10.32], [0.17, 9.52, 14.3], [0.23, 13.57, 12.0], [4.09, 6.9, 8.36], [7.87, 9.38, 14.14], [1.97, 3.19, 4.37], [13.83, 1.23, 9.88], [13.5, 7.11, 1.39], [10.18, 8.98, 3.57], [3.16, 13.9, 3.4], [13.57, 9.58, 5.32], [11.88, 4.12, 12.36], [9.79, 9.33, 10.86], [9.45, 6.39, 2.41], [6.08, 10.97, 7.81], [1.78, 11.2, 12.55], [14.4, 5.15, 13.26], [4.65, 3.22, 3.19], [6.4, 0.63, 5.35], [6.64, 6.58, 1.7], [12.04, 4.41, 4.5], [9.05, 12.13, 5.22], [1.77, 1.95, 0.04], [14.3, 13.48, 6.17], [14.74, 14.63, 14.65], [5.93, 13.41, 12.46], [5.88, 2.83, 13.82], [7.77, 13.63, 1.29], [2.6, 7.9, 10.71], [2.03, 11.24, 8.3], [11.8, 13.09, 0.44], [12.74, 3.94, 9.59], [2.8, 2.3, 7.0], [4.62, 9.96, 11.38], [13.73, 7.97, 12.25], [11.71, 4.76, 1.63], [8.2, 6.29, 11.97], [1.36, 2.77, 12.17], [2.51, 7.2, 2.57], [12.17, 12.33, 10.26], [0.02, 6.02, 7.04], [9.99, 0.54, 3.47], [9.61, 0.61, 11.12], [7.81, 0.45, 13.46], [9.5, 5.99, 7.9], [0.06, 11.18, 2.56], [7.05, 3.15, 9.27], [8.08, 2.77, 3.3], [5.55, 9.25, 4.33], [8.73, 14.62, 6.91]], "Se": [[11.87, 14.61, 8.85], [9.41, 4.7, 4.69], [8.3, 3.53, 0.91], [5.77, 6.58, 4.17], [9.58, 11.76, 1.04], [7.21, 5.84, 9.15], [12.65, 11.55, 6.84], [3.97, 12.08, 9.82], [12.03, 9.24, 1.74], [4.2, 9.57, 6.57], [7.22, 9.21, 1.76], [2.56, 5.98, 6.45], [11.57, 7.91, 5.5], [3.96, 0.17, 13.08], [6.56, 9.27, 9.68], [3.31, 9.64, 2.91], [0.91, 13.58, 8.33], [14.73, 8.58, 7.4], [10.21, 11.07, 9.02], [0.04, 7.15, 3.58], [7.93, 3.75, 12.32]], "Te": [[10.89, 0.87, 0.83], [9.93, 3.23, 8.3], [1.4, 11.74, 5.0], [14.69, 3.85, 0.92], [9.77, 7.2, 14.35], [1.82, 12.79, 0.9], [10.24, 13.03, 12.29], [5.88, 7.44, 13.17], [14.82, 2.09, 7.2], [0.29, 5.62, 9.79], [6.15, 3.25, 6.55], [2.18, 7.59, 14.63], [8.23, 9.66, 6.41], [0.95, 0.77, 3.44], [12.4, 1.38, 12.71], [11.84, 10.02, 12.76], [4.01, 4.6, 0.85], [3.93, 14.53, 6.41], [11.29, 7.12, 9.85], [6.6, 12.51, 3.87], [5.74, 12.07, 0.05], [12.12, 1.66, 4.91], [12.87, 12.97, 3.11], [7.38, 14.6, 9.37], [4.16, 4.22, 9.65], [4.85, 0.8, 1.76]]}}, "density": {"method": "The volume that VASP's r²SCAN+rVV10 gave after the learned potential's quench.", "known_error": "It was about 4% under the measured density in 32 chalcogenide glasses and films.", "g_per_cm3": 5.7}, "thermal_conductivity": {"method": "Calculated by the harmonic theory of Allen and Feldman, in r²SCAN+rVV10 without spin, by our plane-wave PAW DFT code. That relaxed the cell's atoms again at its volume, to 0.003 eV/Å, and found its force constants by perturbation theory, at 300 eV and Γ. They were interpolated to 4×4×4 wavevectors, with the long-ranged forces of the Born charges. A mode's diffusivity sums its couplings to the others by the heat flux, and we gave that sum's delta function a Gaussian's standard deviation of 0.29 meV, which is four spacings of the lower half of the modes. The modes have Bose–Einstein statistics, and the structure is frozen at every temperature. Anharmonicity, the long free paths of sound waves, any electrons' heat and a film's interfaces are left out.", "known_error": "It usually reads low, and it failed its check on changes. For about 35 chalcogenide glasses and films at room temperature, it gave a median of about 0.75 of the measured value, and 0.6 to 1.15 for eight in ten. Most bulk selenides read about 0.7, as did Ge₂Sb₂Te₅, the best-measured film, while one laboratory's films and two Te-rich glasses mostly read high. It followed the changes among bulk Ge–Ga–Se glasses, but among like tellurides it did worse than assuming none. Other temperatures are unchecked, and many such glasses soften or crystallise below 600 K.", "cautions": ["Some of these results are doubtful; see the notes after them."], "at_300_k_w_per_m_k": 0.159, "along_x_y_and_z_at_300_k_w_per_m_k": [0.156, 0.156, 0.165], "by_temperature_w_per_m_k": {"100 K": 0.148, "150 K": 0.155, "200 K": 0.157, "250 K": 0.158, "300 K": 0.159, "400 K": 0.16, "500 K": 0.16, "600 K": 0.16}, "notes_on_the_results": {"cautions": ["In this cell, some interpolated modes away from Γ are imaginary, and are left out."]}}, "dielectric_response": {"method": "Perturbation theory in r²SCAN+rVV10 by our DFT code, on one shifted k-point, with the ions' part from the harmonic modes at Γ. One soft mode can dominate that part in a cell.", "known_error": "These weren't checked against measurements, and defect levels in a quenched cell's gap can inflate them. In 99 chalcogenide cells the electronic constant was a median 6% above that of a method in VASP, and the static one 9%. In this cell, the program warned that the k-points may be too few for this response.", "electronic_dielectric_constant": 18.0, "static_dielectric_constant": 39.6, "mean_born_charges_e": {"Sb": 2.07, "Se": -2.54, "Te": -2.08}}, "notes_on_the_results": {"remarks": ["3 of the 6 melts showed Bragg peaks at first, and ended amorphous only when cooled again, faster."]}, "run_times": ["r²SCAN+rVV10 relaxation, perturbation theory with a field and Allen–Feldman sums in our DFT code (99 atoms): 3,850 s on 16 vCPUs (AMD EPYC)."]}